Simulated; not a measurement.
{"formula": "NiWO4", "space_group": "P2/c", "property": "relaxed structure and ground state", "method": {"name": "rev-vdW-DF2", "program": "VASP 6.6.1", "in_general": "The crystal is relaxed with density functional theory in VASP, a plane-wave PAW code, using rev-vdW-DF2, a nonlocal van der Waals functional, with spin. DFT starts from a learned potential's guess (PET-MAD or PET-OMat) where that lies near the starting structure, and from the starting structure too where the guess goes far. A few collinear magnetic orders are tried wherever a moment survives, and the relaxation keeps the starting symmetry unless such an order lowers it. All this is at 0 K, for perfectly ordered crystals, without zero-point energy, spin–orbit coupling or a Hubbard U. VASP gives the energies, forces and stresses, and our own optimiser moves the atoms and the cell, with the stress corrected for the finite cutoff.", "caveats": ["This functional's exchange is a GGA's, which makes a magnetic insulator's gap far too narrow, or closes it. In our test rev-vdW-DF2 gave NiCl₂ 1.0 eV, where HSE06 gave 4.2."]}, "notes": ["This functional's exchange is a GGA's, which makes a magnetic insulator's gap far too narrow, or closes it. In our test rev-vdW-DF2 gave NiCl₂ 1.0 eV, where HSE06 gave 4.2."], "structure": {"cell": {"a": 4.558, "b": 5.667, "c": 4.926, "beta": 89.89}, "sites": [["Ni", "2e", 0, 0.1546, 0.25], ["W", "2f", 0.5, 0.6781, 0.25], ["O", "4g", 0.2391, 0.1204, 0.5933], ["O", "4g", 0.2762, 0.3912, 0.071]], "relaxed_in": "rev-vdW-DF2", "starting_structure": "a measured one from the Crystallography Open Database", "before_relaxation": {"space_group": "P2/c", "cell": {"a": 4.599, "b": 5.661, "c": 4.907, "beta": 90.03}, "sites": [["Ni", "2e", 0, 0.1616, 0.25], ["W", "2f", 0.5, 0.6786, 0.25], ["O", "4g", 0.2356, 0.1228, 0.6047], ["O", "4g", 0.2759, 0.3895, 0.0796]]}}, "values": {"volume_Å3_per_atom": 10.6, "density_g_per_cm3": 8.0, "formation_energy_eV_per_atom": -1.812, "band_gap_eV": 1.02, "least_direct_gap_eV": 1.12, "magnetic_order": "antiferromagnetic", "net_spin_moment_μB_per_formula_unit": 0.0, "largest_atomic_spin_moment_μB": 1.46}, "measured": ["Measured at an unlisted temperature: a = 4.599 Å, b = 5.661 Å, c = 4.907 Å and β = 90.03° (Weitzel, Zeitschrift für Kristallographie 144, 238, 1976; COD 8103678). The relaxed volume is 0.4% smaller. In the measured cell, the relaxed fractional coordinates put every atom within 0.06 Å of its measured place."], "notes_on_the_results": {"notes": ["Relaxed NiWO₄: space group P2/c, 12 atoms in the primitive cell, 10.60 Å³ per atom, 8.00 g/cm³", "Neighbours: Ni has 6 O (2 at 2.02, 2 at 2.04 and 2 at 2.05 Å) [NiO₆ octahedron, angles 81 to 98°]. W has 6 O (2 at 1.82, 2 at 1.92 and 2 at 2.11 Å) [WO₆ octahedron, uneven bonds, angles 76 to 102°]. O1 has 1 W at 1.82 Å and 2 Ni at 2.02 and 2.05 Å. O2 has 2 W at 1.92 and 2.11 Å and 1 Ni at 2.04 Å. The shortest Ni–Ni distance is 3.02 Å, W–W 3.18 Å and Ni–W 3.48 Å.", "Formation energy: −1.812 eV per atom, from ferromagnetic fcc Ni (space group Fm-3m), bcc W (space group Im-3m) and O₂ molecules.", "Magnetism: antiferromagnetic, with no net moment. Spins are parallel out to 3.02 Å, and opposed in all of the Ni–Ni pairs at 4.56 Å and in none at 4.62 Å. The spins form alternating (100) layers, 4.6 Å apart. The moments within atomic spheres, whose radii are about 0.4 of each atom's shortest bond and so grow with it, are Ni ±1.46, O1 ±0.07 μB.", "This is the lowest state found from 13 collinear starts. On the structure relaxed from parallel spins, rougher runs with fewer k-points give the states these energies in meV per Ni, by the share of Ni–Ni pairs that are opposed: this order (none at 3.02 Å, all at 4.56 Å and none at 4.63 Å), −37; none at 3.02 Å, none at 4.56 Å and all at 4.63 Å, −22; half at 3.02 Å, all at 4.56 Å and half at 4.63 Å, −20; none at 3.02 Å, all at 4.56 Å and all at 4.63 Å, −19.7; all at 3.02 Å, none at 4.56 Å and all at 4.63 Å, −14.6; parallel, 0. With each relaxed and with the full k-points, this state lies 37 meV per Ni below parallel spins. The list leaves out further states, from −17.9 up.", "Band gap (rev-vdW-DF2): 1.02 eV, indirect. The least direct gap is 1.12 eV. That is in the zone of the magnetic cell, which is twice as large as the crystal's primitive cell and folds its bands."]}, "run_times": {"this_calculation": ["VASP, rev-vdW-DF2 single point, 11 runs (12 atoms): from 51 s (72 k-points, light settings) to 6.8 min (144 k-points, spin-polarised) on 16 vCPUs, summing to 33 min.", "VASP, rev-vdW-DF2 single point, 11 runs (24 atoms, spin-polarised): from 2.0 min (36 k-points, light settings) to 15 min (45 k-points, light settings) on 32 vCPUs, summing to 66 min.", "The learned potential PET-OMat, finite-difference Hessian to precondition DFT's relaxation, 2 runs: 9 s (12 atoms) and 11 s (24 atoms) on 4 vCPUs (Intel Xeon).", "VASP, rev-vdW-DF2 relaxation (12 atoms, 72 k-points, spin-polarised, 5 steps): 7.4 min on 16 vCPUs (AMD EPYC).", "VASP, rev-vdW-DF2 relaxation (24 atoms, 24 k-points, spin-polarised, 3 steps): 13 min on 32 vCPUs (AMD EPYC).", "VASP, rev-vdW-DF2 single point with band energies (24 atoms, 72 k-points, bands at 155 k-points, spin-polarised): 16 min on 32 vCPUs (AMD EPYC).", "Together these used 62 vCPU-hours."]}}